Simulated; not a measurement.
{"formula": "CsCaBr3", "space_group": "Pm-3m", "property": "Bader charges", "method": {"name": "r²SCAN+rVV10, with Bader's analysis of the density", "program": "our DFT code", "known_error": "In our tests on over 100 crystals, our DFT code's and VASP's mean charges of an element differed by 0.01 e in the median, and by about 0.3 e at most, in perchlorates, where our DFT code's match a calculation with all the electrons."}, "notes": ["A Bader charge is not an oxidation state: in a salt it's usually smaller, and in an alloy it also counts how the atoms share the space.", "Our own script averages the atoms' charges, and gives any maximum of the density on a bond between two like atoms of a non-metal or metalloid to those atoms.", "The remaining notes are on the crystal's structure and ground state.", "The gap of a halide in r²SCAN+rVV10 is typically 25 to 35% too narrow, by our tests."], "structure": {"cell": {"a": 5.656}, "sites": [["Cs", "1a", 0, 0, 0], ["Ca", "1b", 0.5, 0.5, 0.5], ["Br", "3c", 0, 0.5, 0.5]], "relaxed_in": "r²SCAN+rVV10", "starting_structure": "a calculated one from the Materials Project"}, "values": {"mean_charges_e": {"Cs": 0.88, "Ca": 1.55, "Br": -0.81}, "mean_basin_volumes_Å3": {"Cs": 41.6, "Ca": 13.1, "Br": 41.9}}, "ground_state": {"method": "r²SCAN+rVV10", "program": "our DFT code", "energy_above_hull_meV_per_atom": 0, "magnetic_order": "none"}, "run_times": {"this_property": ["Our DFT code, r²SCAN+rVV10 single point with Bader charges (5 atoms, 256 k-points): 5 s on 4 vCPUs (AMD EPYC)."]}}